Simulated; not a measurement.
{"formula": "Cs2O", "space_group": "R-3m", "property": "point defect", "of": {"defect": "interstitial Li"}, "method": {"name": "HSE06 supercell at one k-point, with the atoms held where r²SCAN+rVV10 left them after a search in PBEsol, and corrected for its size", "program": "VASP 6.6.1, with our DFT code for the band gap and the permittivities, and pydefect 0.10.1 for the correction"}, "notes": ["Charges from +1 to −1 were calculated, in a supercell of 48 atoms whose images lie 11.5 Å apart. There, at one mean-value k-point, away from Γ, VASP relaxed nine defect structures with PBEsol, and then, with r²SCAN+rVV10, the best at each charge that the defect held. A relaxation stops, often at its first step in the second functional, once it is predicted to gain under 4 meV more in the first or 8 meV in the second, and that gain is counted. One that runs out of steps may have up to 50 meV left. The size correction (after Kumagai and Oba) uses a static permittivity of 5.5 to 13.6 by axis.", "Only the nearest neighbours are listed, so longer bonds may be left out.", "A shallow level's depth isn't the hybrid's own, since the model takes its mass and permittivity from the study in r²SCAN.", "The remaining notes are on the crystal's structure and ground state.", "The gap in r²SCAN+rVV10 is typically 20 to 30% too narrow, by our tests."], "caution": "Some of these results are doubtful; see the notes after them.", "structure": {"cell": {"a": 4.132, "c": 19.421}, "sites": [["Cs", "6c", 0, 0, 0.2553], ["O", "3a", 0, 0, 0]], "relaxed_in": "r²SCAN+rVV10", "starting_structure": "a measured one from the Crystallography Open Database"}, "values": {"host_band_gap_eV": 2.26, "stable_charges": [1, 0], "transition_levels": [{"charges": "+1/0", "above_valence_band_eV": 2.21, "below_conduction_band_eV": 0.05, "kind": "shallow donor"}]}, "ground_state": {"method": "r²SCAN+rVV10", "program": "our DFT code", "energy_above_hull_meV_per_atom": 0, "magnetic_order": "none"}, "notes_on_the_results": {"notes": ["VASP then ran HSE06 on two of the defect's structures and on the perfect cell, with the atoms held. Those are the states that were stable in r²SCAN or might become so, and the hybrid hasn't tested any other charge. The valence-band top is the perfect cell's highest level, moved by r²SCAN's step from its k-point to the true top, and the gap of 2.3 eV is HSE06's by our DFT code.", "As the Fermi level rises through the gap, the defect's charge goes from +1 to 0. (+1/0) is shallow: no deeper state of its electron was found, and a hydrogen-like model with a calculated band mass of 0.37 free-electron masses binds it by roughly 0.05 eV. No negative state was found to be stable in the gap.", "Counting from the valence-band top, the study from r²SCAN+rVV10's energies, in the same gap, has (+1/0) shallow, about 0.05 eV from the conduction-band bottom by a hydrogen-like model.", "At a charge of +1, it has 3 O at 1.94 to 1.99 Å.", "In HSE06 some of the charge is in a band at a charge of 0, so that state is left out.", "These further numbers aren't settled. A state at a charge of 0 isn't counted, since some of the charge is in a band. If it is counted, then by HSE06's own states, at +1 and 0, (+1/0) lies 0.18 eV inside the conduction band. The energy of so spread an electron depends on the cell. At its one k-point, the perfect crystal's lowest empty level lies 0.48 eV above the conduction-band bottom, and the electron gains up to 0.09 eV by exchange with itself."], "on_the_method": {"known_error": "This sort of defect wasn't checked systematically, but donors' levels deeper than 0.1 eV were 0.3 eV from measured ones on average, and anion vacancies' 0.5 eV."}}, "run_times": {"this_property": ["Our DFT code, r²SCAN single point, 2 runs (3 atoms): 4 s (108 k-points) and 6 s (500 k-points) on 4 vCPUs (AMD EPYC).", "Our DFT code, r²SCAN single point with band energies, 3 runs (3 atoms, 108 k-points): from 4 s (bands at 11 k-points) to 5 s (bands at 19 k-points) on 4 vCPUs (AMD EPYC), summing to 14 s.", "Our DFT code, HSE06 single point with band energies (3 atoms, 108 k-points, bands at 1 k-point): 6 s on 16 vCPUs (AMD EPYC).", "Our DFT code, r²SCAN single point with band energies (3 atoms, 196 k-points, bands at 4 k-points): 3 s on 4 vCPUs (AMD EPYC 9R45).", "Our DFT code, r²SCAN DFPT Γ-point phonons, permittivity and Born charges with their ground state (3 atoms, 196 k-points, further k-points of its own for the field's response): 29 s on 4 vCPUs (Intel Xeon Platinum 8488C).", "pydefect, finite-size charge corrections, 10 runs: 1 to 2 s each on 4 vCPUs, summing to 19 s.", "Its runs, timed or not, include those on the perfect crystal, and the semilocal search for the defect's structures."]}}